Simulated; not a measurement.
{"formula": "TaSe2", "space_group": "P6_3/mmc", "property": "a calculation that gave no result", "of": {"calculation": "a fit to the energies of spin orders", "settings": {"transition": "Néel"}}, "method": {"name": "a fit to the energies of spin orders, for the crystal as relaxed in r²SCAN+rVV10", "program": "The DFT code for the ground state"}, "notes": ["The remaining notes are on the crystal's structure and ground state.", "The ground state's band edges weren't searched for again with spin–orbit coupling, so its gap with that may be too wide. The ground state's two gaps alone don't show whether spin–orbit coupling has inverted the bands.", "The magnetic orders were compared without spin–orbit coupling, which is strong on Ta, and can change which is lowest.", "r²SCAN+rVV10 can choose the wrong magnetic order, or give one to a crystal that really has none."], "caution": "The crystal's structure or ground state is in some doubt; see the notes after the results.", "structure": {"cell": {"a": 3.45, "c": 13.07}, "sites": [["Ta", "2c", "1/3", "2/3", 0.25], ["Se", "4f", "1/3", "2/3", 0.6224]], "relaxed_in": "r²SCAN+rVV10", "starting_structure": "a calculated one from the Materials Project"}, "ground_state": {"method": "r²SCAN+rVV10", "program": "dft", "energy_above_hull_meV_per_atom": 0, "magnetic_order": "antiferromagnetic"}, "notes_on_the_results": {"notes": ["Like atoms have unlike moments in this crystal, so its orders don't differ by their spins' directions alone.", "The remaining notes are on the crystal's structure and ground state.", "In its magnetic order, a distortion shifts atoms by up to 0.02 Å, which is averaged out in the structure that is given.", "Calculated moments can open a gap as narrow as this crystal's in one that is really a metal, as r²SCAN's do in TaSe₂, though a real gap may also be wider."]}}